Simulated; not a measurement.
{"formula": "Ge2S3", "space_group": "Pnma", "property": "self-trapping of a carrier as a small polaron", "of": {"carrier": "hole"}, "method": {"name": "r²SCAN+rVV10 supercell at one k-point, searched from several distortions in PBEsol, with the carrier's self-interaction avoided by taking its energy from an orbital of the distorted, neutral cell and its forces from a run with a twentieth of it", "program": "VASP 6.6.1, with our DFT code for the permittivities", "known_error": "In 34 cases in oxides and halides, of which only three were free holes, it agreed with measurement on whether a carrier traps itself."}, "notes": ["A starting distortion around a single atom was calculated for S and Ge.", "Only a few of the crystal's bonds and sites were distorted, so a trap elsewhere isn't ruled out."], "caution": "The crystal's structure or ground state is in some doubt; see the notes after the results.", "values": {"trapping_energy_eV": 0.0}, "structure": {"cell": {"a": 8.741, "b": 3.472, "c": 13.639}, "sites": [["Ge", "4c", 0.0546, 0.25, 0.1631], ["Ge", "4c", 0.1523, 0.25, 0.5518], ["S", "4c", 0.025, 0.25, 0.3962], ["S", "4c", 0.1759, 0.25, -0.0011], ["S", "4c", 0.2664, 0.25, 0.709]], "relaxed_in": "r²SCAN+rVV10", "starting_structure": "a guess, made by putting other elements into another crystal's structure, and relaxing or resizing it with learned potentials"}, "ground_state": {"method": "r²SCAN+rVV10", "program": "our DFT code", "energy_above_hull_meV_per_atom": 83, "magnetic_order": "none"}, "notes_on_the_results": {"notes": ["The supercell has 80 atoms, and its images lie 11.2 Å apart. In that cell, at one mean-value k-point, away from Γ, VASP relaxed four starting distortions with PBEsol, in which none bound the hole, and then the likeliest of them with r²SCAN+rVV10. In r²SCAN+rVV10, at that k-point, the undistorted cell's highest filled orbital is 63% on S and 37% on Ge, counting only what lies within spheres about the atoms.", "No self-trapped hole was found. From the likeliest starting structure it spread too far to count as localised in both functionals, even when the forces that it exerts on the atoms were artificially increased. So the trapping energy is given as 0. A large polaron, wider than the cell, isn't ruled out.", "The remaining notes are on the crystal's structure and ground state.", "At its size, the gap in r²SCAN+rVV10 is typically 20 to 40% too narrow, by our tests, and can be under half the real one."]}, "run_times": {"this_property": ["Our DFT code, r²SCAN single point, 2 runs (20 atoms): 10 s (20 k-points) and 21 s (96 k-points) on 4 vCPUs.", "Our DFT code, r²SCAN single point with band energies, 2 runs (20 atoms, 60 k-points): 8 s (bands at 26 k-points) and 14 s (bands at 85 k-points) on 16 vCPUs (AMD EPYC).", "Our DFT code, r²SCAN single point with band energies (20 atoms, 60 k-points, bands at 7 k-points): 15 s on 4 vCPUs (AMD EPYC).", "Our DFT code, r²SCAN DFPT Γ-point phonons, permittivity and Born charges with their ground state (20 atoms, 96 k-points, further k-points of its own for the field's response): 1.8 min on 16 vCPUs (AMD EPYC)."]}}